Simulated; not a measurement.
{"material": "amorphous SiO₂/largely crystalline HfO₂ with an oxide layer of 75% Mo and 25% V", "family": "dipole layers between amorphous silica and largely crystalline hafnia", "design": {"dopant": "V", "codopant": "Mo", "share": 75}, "added_cations_1e14_per_cm2": {"Mo": 5.44, "V": 1.81}, "method": "Learned potentials made this structure. NEP89 quenched the two films, and PET-MAD relaxed them, and then, with every mass set to 25 u, melted the middle of the stack at 5000 K, held it at 3200 K for 4.5 ps, cooled it to 1400 K in 9 ps and then to 100 K, and relaxed it. r²SCAN at 500 eV (PAW, Γ point, dipole correction) then relaxed it for up to 12 steps, towards 0.12 eV/Å. Atoms tagged 0 stayed where the potentials put them, and those tagged 2 moved as one body. The undoped stacks' and crystalline oxides' values were calculated beforehand in the DFT code, with the same PAW files. A threshold shift is the vacuum step of a blank, which is the same stack with a layer of HfO₂, less this stack's.", "check_against_measurements": "This method missed its check: for six elements, differences between mean shifts were 0.32 V off, where 0.25 was allowed and predicting no change gives 0.44. That supports a large change's direction, and not its size. The other quantities are unchecked. No measured shift was compared for Mo. No measured shift was compared for V.", "limits": "There is no silicon channel, gate metal or fixed charge, and the layer was put at the interface by hand. The potentials have no explicit long-range electrostatics. PET-MAD's energies favour large dipoles more than r²SCAN's do, so it probably exaggerates differences between layers. The slab's free faces can set its gap. The melt's height is fixed by an assumed volume for each oxide, which the added thickness mostly repeats.", "note": "This is one small glass. Its step scatters from glass to glass by 0.6 to 1.2 V, depending on the layer, so only the mean of many is a prediction. A state's shares are as the DFT code divides it among the atoms, and another division would give other shares.", "zero_of_the_shifts": "The blank only adds HfO₂ to HfO₂, which should shift nothing, yet its vacuum step lies 0.26 ± 0.05 V from that of the stack with no layer, for an unknown cause. So the zero of these shifts is unsure by about that much, and those from the blank were mostly more negative than the measured ones. This layer's mean shift is negative from the blank and positive from the stack with no layer, so the calculation doesn't show which way it moves a threshold.", "threshold_shift_of_all_cells_V": {"mean": -0.216, "standard_error": 0.086, "cells": 121, "mean_from_the_stack_with_no_layer": 0.033}, "r2SCAN": {"vacuum_step_hafnia_less_silica_eV": -0.767, "slab_gap_eV": 1.97, "highest_filled_state_shares": {"O": 0.94, "Si": 0.0, "Hf": 0.05, "Mo": 0.0, "V": 0.0}, "lowest_empty_state_shares": {"O": 0.27, "Si": 0.02, "Hf": 0.0, "Mo": 0.07, "V": 0.64}, "threshold_shift_V": -0.734, "largest_force_left_eV_per_angstrom": 0.068, "dopants": {"Mo": {"effective_coordination_number": 3.85, "oxygen_bond_angstrom": 1.781, "share_of_its_oxygens_on_Si": 0.12, "share_of_its_oxygens_on_Hf": 0.5}, "V": {"effective_coordination_number": 3.66, "oxygen_bond_angstrom": 1.706, "share_of_its_oxygens_on_Si": 0.44, "share_of_its_oxygens_on_Hf": 0.11}}, "Si_O_Si_bridges": 44, "oxygens_on_one_Si": 8, "O_O_bonds": 0}, "structure_from_the_learned_potentials": {"cell_angstrom": [10.5, 10.5, 31.0], "elements": "O Si O O O O Si O O O Si O O O Si O O Si O Si O Si O O O Si O Si Si O Si Si O O O O Si O O O O O Si O O O O O Si Si Si Si O O O O O O O O Si O O Si Si Si O O Si O Si O O Hf O Hf Hf Hf Hf O Hf O Hf Hf O O Hf O Hf O Hf O Hf O O Hf O O O Hf O Hf O O O O O O O O O O Hf O O O O O O O O O O O Hf Hf Hf O Hf O O Hf O O O O Hf O Hf O Hf O O O O O O Mo Mo O Mo Mo O V O O O O O O O O Mo O O O O O O Mo O O O V O", "tags": "0101000010011010010001010111010000100011110111101101010110111110100100111122112212211212121122221111122122211221212221111222122111121211122221211111111111111111111111111111111", "positions_angstrom": [[2.121, 7.28, 5.428], [6.358, 9.251, 9.996], [10.264, 1.556, 8.163], [1.306, 6.065, 18.379], [2.691, 8.242, 7.918], [8.355, 8.876, 6.983], [4.831, 10.38, 6.312], [0.05, 10.174, 6.202], [0.375, 8.237, 16.9], [6.27, 8.581, 8.551], [0.687, 0.964, 6.94], [3.016, 9.9, 12.392], [1.343, 2.692, 10.236], [10.127, 7.461, 5.799], [2.979, 8.53, 13.284], [0.096, 8.623, 8.215], [5.405, 4.219, 6.578], [4.788, 5.331, 10.292], [1.073, 3.748, 7.768], [0.381, 2.865, 8.922], [3.674, 9.359, 5.734], [8.564, 4.055, 10.606], [3.021, 3.514, 5.905], [7.43, 8.316, 10.864], [0.8, 4.905, 5.444], [5.679, 7.11, 14.019], [6.305, 7.898, 15.317], [4.664, 2.956, 12.178], [0.868, 6.426, 6.012], [5.179, 3.89, 10.932], [1.425, 3.586, 6.193], [3.498, 0.993, 8.535], [4.831, 1.484, 5.838], [4.603, 10.494, 7.904], [6.81, 0.302, 9.885], [6.742, 6.724, 6.821], [9.913, 8.779, 6.753], [4.023, 2.496, 8.137], [3.246, 0.686, 10.074], [2.494, 5.158, 16.037], [7.689, 2.727, 10.12], [7.919, 5.573, 10.696], [6.857, 8.356, 7.065], [3.236, 5.66, 10.43], [1.299, 7.285, 10.087], [9.752, 3.931, 9.518], [5.513, 6.538, 11.068], [1.055, 6.288, 7.631], [5.969, 4.297, 14.728], [7.064, 6.786, 11.401], [1.317, 7.613, 8.521], [1.983, 6.339, 11.209], [0.813, 2.128, 5.79], [2.304, 7.286, 12.48], [2.126, 0.716, 7.682], [4.861, 1.352, 11.952], [3.077, 3.258, 12.25], [6.137, 9.443, 6.069], [5.536, 3.328, 13.495], [2.258, 8.926, 14.69], [4.04, 0.08, 11.349], [0.657, 2.721, 12.834], [5.127, 5.673, 14.466], [5.452, 5.758, 7.191], [7.896, 1.21, 10.64], [3.242, 7.932, 6.4], [4.287, 6.706, 6.585], [4.98, 9.36, 10.827], [4.372, 2.923, 6.594], [5.309, 5.519, 8.798], [1.561, 3.435, 11.706], [7.965, 1.267, 12.278], [6.071, 4.442, 20.22], [6.101, 3.942, 18.088], [2.572, 3.378, 23.551], [4.322, 4.793, 24.036], [2.47, 2.918, 21.402], [9.39, 3.087, 21.543], [4.322, 10.04, 24.05], [6.076, 5.905, 23.756], [4.228, 5.534, 20.258], [9.57, 3.375, 23.555], [0.822, 4.79, 24.036], [7.493, 6.052, 20.336], [10.023, 8.355, 12.122], [2.571, 0.653, 23.754], [9.428, 8.45, 21.4], [4.32, 8.666, 25.522], [6.281, 8.78, 21.37], [7.818, 3.417, 25.509], [9.192, 8.006, 18.274], [5.703, 3.648, 16.161], [9.572, 2.124, 25.138], [2.571, 8.626, 23.567], [4.318, 3.421, 25.507], [0.823, 10.038, 24.05], [10.335, 0.391, 13.122], [8.085, 4.67, 21.828], [5.595, 6.97, 20.619], [2.507, 8.632, 21.494], [6.97, 6.917, 13.014], [7.824, 4.79, 24.04], [0.821, 6.224, 25.567], [0.7, 7.383, 21.74], [4.322, 0.982, 25.567], [6.069, 3.38, 23.553], [6.069, 8.628, 23.567], [0.732, 4.466, 21.935], [9.551, 6.63, 19.916], [0.822, 0.98, 25.568], [0.824, 3.419, 25.507], [2.792, 9.818, 19.888], [2.572, 7.371, 25.146], [7.934, 9.851, 21.93], [7.827, 6.224, 25.57], [9.572, 0.647, 23.759], [6.074, 0.653, 23.756], [4.348, 9.321, 22.018], [7.828, 7.312, 21.911], [9.548, 3.719, 16.482], [0.863, 9.912, 21.772], [9.573, 5.903, 23.752], [9.57, 8.624, 23.565], [4.322, 6.226, 25.566], [5.907, 2.845, 21.473], [7.82, 10.038, 24.052], [6.072, 2.128, 25.137], [7.851, 2.763, 18.219], [0.902, 5.858, 20.465], [0.609, 1.943, 21.15], [2.788, 6.896, 20.521], [2.573, 2.129, 25.136], [5.578, 10.136, 19.936], [2.57, 5.905, 23.751], [4.216, 4.441, 21.93], [7.173, 5.545, 18.323], [1.033, 0.369, 19.789], [7.822, 0.979, 25.572], [9.573, 7.371, 25.146], [0.822, 8.666, 25.522], [6.074, 7.374, 25.148], [7.736, 2.065, 21.345], [7.817, 8.665, 25.523], [4.192, 4.863, 18.273], [4.215, 1.826, 21.643], [8.899, 3.736, 12.157], [2.425, 4.39, 20.03], [9.24, 9.833, 12.287], [2.308, 4.78, 17.666], [8.993, 2.362, 14.528], [4.308, 0.727, 19.303], [9.6, 3.003, 18.137], [1.142, 5.017, 11.635], [7.914, 8.536, 15.17], [8.886, 7.247, 14.821], [10.222, 9.24, 19.516], [3.107, 8.107, 17.368], [10.134, 1.377, 18.489], [8.306, 9.092, 16.71], [5.348, 2.297, 19.317], [4.295, 0.427, 17.657], [9.366, 6.253, 17.072], [9.178, 5.375, 15.539], [0.041, 5.291, 14.575], [2.63, 1.736, 19.64], [9.224, 0.178, 10.556], [1.26, 3.363, 17.721], [4.52, 8.079, 13.512], [7.702, 8.248, 19.592], [1.911, 9.018, 16.59], [8.034, 9.57, 13.747], [9.834, 3.995, 19.644], [1.647, 10.484, 17.533], [9.44, 2.272, 13.036], [7.564, 4.777, 14.754]]}, "structure_after_r2SCAN": {"cell_angstrom": [10.5, 10.5, 31.0], "elements": "O Si O O O O Si O O O Si O O O Si O O Si O Si O Si O O O Si O Si Si O Si Si O O O O Si O O O O O Si O O O O O Si Si Si Si O O O O O O O O Si O O Si Si Si O O Si O Si O O Hf O Hf Hf Hf Hf O Hf O Hf Hf O O Hf O Hf O Hf O Hf O O Hf O O O Hf O Hf O O O O O O O O O O Hf O O O O O O O O O O O Hf Hf Hf O Hf O O Hf O O O O Hf O Hf O Hf O O O O O O Mo Mo O Mo Mo O V O O O O O O O O Mo O O O O O O Mo O O O V O", "tags": "0101000010011010010001010111010000100011110111101101010110111110100100111122112212211212121122221111122122211221212221111222122111121211122221211111111111111111111111111111111", "positions_angstrom": [[2.121, 7.28, 5.428], [6.379, 9.139, 10.033], [10.264, 1.556, 8.163], [1.683, 5.4, 18.212], [2.691, 8.242, 7.918], [8.355, 8.876, 6.983], [4.831, 10.38, 6.312], [0.05, 10.174, 6.202], [0.777, 7.676, 16.958], [6.27, 8.581, 8.551], [0.687, 0.964, 6.94], [3.125, 9.776, 12.432], [1.357, 2.65, 10.221], [10.127, 7.461, 5.799], [3.115, 8.371, 13.269], [0.096, 8.623, 8.215], [5.405, 4.219, 6.578], [4.8, 5.217, 10.272], [1.073, 3.748, 7.768], [0.381, 2.865, 8.922], [3.674, 9.359, 5.734], [8.601, 3.921, 10.656], [3.021, 3.514, 5.905], [7.419, 8.147, 10.858], [0.8, 4.905, 5.444], [5.832, 6.984, 14.136], [6.518, 7.872, 15.324], [4.739, 2.875, 12.111], [0.868, 6.426, 6.012], [5.214, 3.74, 10.802], [1.425, 3.586, 6.193], [3.498, 0.993, 8.535], [4.831, 1.484, 5.838], [4.603, 10.494, 7.904], [6.825, 0.19, 9.971], [6.742, 6.724, 6.821], [9.913, 8.779, 6.753], [4.023, 2.496, 8.137], [3.282, 0.631, 10.078], [2.862, 4.342, 15.932], [7.776, 2.573, 10.146], [7.922, 5.414, 10.768], [6.857, 8.356, 7.065], [3.242, 5.532, 10.368], [1.351, 7.238, 10.072], [9.755, 3.904, 9.525], [5.51, 6.356, 11.154], [1.055, 6.288, 7.631], [6.189, 4.102, 14.694], [7.063, 6.634, 11.443], [1.317, 7.613, 8.521], [2.027, 6.253, 11.164], [0.813, 2.128, 5.79], [2.432, 7.168, 12.426], [2.126, 0.716, 7.682], [4.909, 1.259, 11.953], [3.162, 3.219, 12.197], [6.137, 9.443, 6.069], [5.66, 3.322, 13.362], [2.345, 8.7, 14.66], [4.08, -0.007, 11.345], [0.799, 2.645, 12.854], [5.404, 5.535, 14.679], [5.452, 5.758, 7.191], [7.994, 1.05, 10.638], [3.242, 7.932, 6.4], [4.287, 6.706, 6.585], [4.985, 9.245, 10.825], [4.372, 2.923, 6.594], [5.309, 5.519, 8.798], [1.635, 3.383, 11.688], [8.143, 1.071, 12.27], [6.436, 3.821, 20.094], [6.463, 3.321, 17.958], [2.956, 2.73, 23.462], [4.707, 4.144, 23.948], [2.882, 2.318, 21.318], [9.777, 2.461, 21.457], [4.706, 9.391, 23.961], [6.461, 5.256, 23.668], [4.605, 4.919, 20.154], [9.955, 2.726, 23.466], [1.206, 4.141, 23.948], [7.881, 5.422, 20.222], [10.184, 8.182, 11.979], [2.956, 0.004, 23.665], [9.822, 7.836, 21.343], [4.705, 8.017, 25.433], [6.656, 8.148, 21.267], [8.202, 2.768, 25.421], [9.481, 7.592, 18.215], [5.981, 3.245, 16.022], [9.957, 1.475, 25.05], [2.956, 7.978, 23.478], [4.703, 2.772, 25.419], [1.208, 9.389, 23.961], [10.598, 0.259, 12.91], [8.433, 4.021, 21.732], [5.979, 6.328, 20.53], [2.892, 8.008, 21.404], [7.045, 6.781, 13.044], [8.208, 4.142, 23.951], [1.206, 5.576, 25.479], [1.087, 6.757, 21.641], [4.707, 0.333, 25.478], [6.454, 2.731, 23.464], [6.454, 7.979, 23.478], [1.098, 3.876, 21.825], [9.93, 6.08, 19.776], [1.207, 0.331, 25.48], [1.209, 2.77, 25.419], [3.164, 9.22, 19.818], [2.957, 6.722, 25.057], [8.306, 9.214, 21.846], [8.212, 5.575, 25.482], [9.956, -0.002, 23.67], [6.459, 0.004, 23.668], [4.73, 8.676, 21.922], [8.225, 6.677, 21.789], [9.964, 3.405, 16.426], [1.264, 9.29, 21.713], [9.958, 5.254, 23.664], [9.955, 7.975, 23.477], [4.706, 5.577, 25.477], [6.323, 2.244, 21.373], [8.205, 9.389, 23.963], [6.457, 1.479, 25.049], [8.241, 2.178, 17.941], [1.268, 5.264, 20.347], [1.004, 1.354, 21.076], [3.157, 6.284, 20.388], [2.957, 1.48, 25.047], [5.939, 9.514, 19.847], [2.955, 5.256, 23.663], [4.582, 3.826, 21.824], [7.533, 4.902, 18.208], [1.416, -0.207, 19.724], [8.207, 0.33, 25.483], [9.958, 6.722, 25.057], [1.207, 8.017, 25.433], [6.458, 6.725, 25.059], [8.136, 1.438, 21.208], [8.202, 8.016, 25.435], [4.535, 4.231, 18.173], [4.634, 1.225, 21.537], [9.008, 3.539, 12.171], [2.785, 3.775, 19.92], [9.44, 9.672, 12.195], [2.666, 4.075, 17.579], [9.212, 2.064, 14.515], [4.69, 0.121, 19.22], [9.99, 2.431, 18.025], [1.169, 4.95, 11.616], [8.201, 8.307, 15.136], [8.991, 6.937, 14.772], [10.544, 8.727, 19.5], [3.522, 7.637, 17.136], [10.435, 0.802, 18.467], [8.728, 8.783, 16.669], [5.758, 1.668, 19.193], [4.647, -0.19, 17.574], [9.526, 5.934, 16.972], [9.428, 4.958, 15.512], [0.248, 5.1, 14.492], [3.037, 1.151, 19.564], [9.282, 0.002, 10.454], [1.565, 2.669, 17.678], [4.623, 7.875, 13.584], [7.989, 7.655, 19.492], [2.225, 8.557, 16.559], [8.373, 9.377, 13.712], [10.122, 3.402, 19.543], [1.965, 9.987, 17.561], [9.63, 2.065, 13.011], [7.808, 4.471, 14.677]]}, "run_times": ["melt and quench of 2 cells with the learned potential PET-MAD, 64 runs (175 atoms): 3,344 to 6,126 s each on 4 vCPUs (AMD EPYC, Intel Xeon).", "r²SCAN relaxation, 128 runs (175 atoms): 108 to 1,922 s each on 16 vCPUs (AMD EPYC, Intel Xeon).", "HSE06 single point, 3 runs (175 atoms): 608 to 1,364 s each on 16 vCPUs (AMD EPYC, Intel Xeon)."]}